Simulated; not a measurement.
{"formula": "CaPtSn4", "space_group": "P2_1/m", "property": "plasma frequency and Fermi velocity", "method": {"name": "r²SCAN", "program": "The DFT code and BoltzTraP2 26.3.1", "known_error": "In our tests on 28 metals, its plasma frequencies missed the measured ones by 13% in the median and were mostly too high, most of all in the magnets Fe and FeSn, at 1.7 and 2.6 times the measured."}, "notes": ["BoltzTraP2 interpolated the bands from 1505 irreducible k-points. The sums over the Fermi surface are at 300 K, without spin–orbit coupling. The plasma frequency is Drude's, unscreened. All electrons are taken to have one mean free path λ, which isn't calculated. Correlations that make electrons heavier are left out.", "The remaining notes are on the crystal's structure and ground state.", "r²SCAN puts grey tin, the reference for Sn, about 0.1 eV per atom too far below white tin, the metal (against the real difference in Mehl et al., arXiv:2010.07168). So a metal's formation energy can be about 0.1 eV too high for each Sn atom, as our fit to measured intermetallics also finds, with a wide scatter. That changes its energy above the hull only where elemental Sn is a competing phase."], "values": {"plasma_frequency_eV": 4.15, "rms_fermi_velocity_1e5_m_per_s": 6.48, "resistivity_times_mean_free_path_1e-16_ohm_m2": 19.7, "lowest_plasma_frequency_eV": 3.5, "highest_plasma_frequency_eV": 4.83, "resistivity_times_mean_free_path_along_best_axis_1e-16_ohm_m2": 14.4, "resistivity_times_mean_free_path_along_worst_axis_1e-16_ohm_m2": 27.1}, "structure": {"cell": {"a": 4.339, "b": 7.86, "c": 8.993, "beta": 103.32}, "sites": [["Ca", "2e", 0.3613, 0.25, 0.7364], ["Pt", "2e", 0.7135, 0.25, 0.4193], ["Sn", "2a", 0, 0, 0], ["Sn", "2e", 0.5543, 0.25, 0.1089], ["Sn", "4f", 0.1888, 0.0354, 0.3702]], "relaxed_in": "r²SCAN", "starting_structure": "a calculated one from the Alexandria database"}, "ground_state": {"method": "r²SCAN", "program": "dft", "energy_above_hull_meV_per_atom": 106, "magnetic_order": "none"}, "notes_on_the_results": {"notes": ["The plasma frequency is 4.83 eV along b, 4.01 at 2° from a and 3.50 at 2° from the normal to the ab plane, with a root mean square of 4.15. On their own k-mesh, these sums have 0.39 states per eV and atom at the Fermi level.", "The resistivity times λ is 14.4 × 10⁻¹⁶ Ω m² along b, 21.8 at 3° from a and 27.1 at 3° from the normal to the ab plane, with a harmonic mean of 19.7."]}, "run_times": {"this_property": ["r²SCAN single point with band energies, 7 runs (12 atoms, 160 k-points): from 20 s (bands at 78 k-points) to 2.3 min (bands at 1,505 k-points) on 16 vCPUs (Intel Xeon), summing to 6.8 min.", "BoltzTraP2, band interpolation and Boltzmann transport, 4 runs (12 atoms, 8 bands): from 4 s (78 irreducible k-points) to 17 s (1,505 irreducible k-points) on 4 vCPUs (AMD EPYC), summing to 34 s.", "Together these used 1.9 vCPU-hours."]}}